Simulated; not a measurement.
{"formula": "Ba2LaVO6", "space_group": "Fm-3m", "property": "Bader charges", "method": {"name": "r²SCAN, with Bader's analysis of the density", "program": "our DFT code", "known_error": "In our tests on over 100 crystals, our DFT code's and VASP's mean charges of an element differed by 0.01 e in the median, and by about 0.3 e at most, in perchlorates, where our DFT code's match a calculation with all the electrons."}, "notes": ["A Bader charge is not an oxidation state: in a salt it's usually smaller, and in an alloy it also counts how the atoms share the space.", "Our own script averages the atoms' charges, and gives any maximum of the density on a bond between two like atoms of a non-metal or metalloid to those atoms.", "The remaining notes are on the crystal's structure and ground state.", "The gap in r²SCAN is typically 20 to 30% too narrow, by our tests."], "values": {"mean_charges_e": {"Ba": 1.59, "La": 2.05, "V": 2.41, "O": -1.27}, "mean_basin_volumes_Å3": {"Ba": 23.4, "La": 17.1, "V": 6.1, "O": 13.7}}, "structure": {"cell": {"a": 8.476}, "sites": [["Ba", "8c", 0.25, 0.25, 0.25], ["La", "4a", 0, 0, 0], ["V", "4b", 0.5, 0.5, 0.5], ["O", "24e", 0.2774, 0, 0]], "relaxed_in": "r²SCAN", "starting_structure": "a calculated one from the Materials Project"}, "ground_state": {"method": "r²SCAN", "program": "our DFT code", "energy_above_hull_meV_per_atom": 157, "magnetic_order": "none"}, "run_times": {"this_property": ["Our DFT code, r²SCAN single point with Bader charges (10 atoms, 7×7×7 k-mesh): 8 s on 4 vCPUs (AMD EPYC)."]}}